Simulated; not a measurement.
{"material": "amorphous SiO₂/largely crystalline HfO₂ with an oxide layer of 75% Mg and 25% Sc", "family": "dipole layers between amorphous silica and largely crystalline hafnia", "design": {"dopant": "Mg", "codopant": "Sc", "share": 25}, "added_cations_1e14_per_cm2": {"Mg": 5.44, "Sc": 1.81}, "method": "Learned potentials made this structure. NEP89 quenched the two films, and PET-MAD relaxed them, and then, with every mass set to 25 u, melted the middle of the stack at 5000 K, held it at 3200 K for 4.5 ps, cooled it to 1400 K in 9 ps and then to 100 K, and relaxed it. r²SCAN at 500 eV (PAW, Γ point, dipole correction) then relaxed it for up to 12 steps, towards 0.12 eV/Å. Atoms tagged 0 stayed where the potentials put them, and those tagged 2 moved as one body. The undoped stacks' and crystalline oxides' values were calculated beforehand in the DFT code, with the same PAW files. A threshold shift is the vacuum step of a blank, which is the same stack with a layer of HfO₂, less this stack's.", "check_against_measurements": "This method missed its check: for six elements, differences between mean shifts were 0.32 V off, where 0.25 was allowed and predicting no change gives 0.44. That supports a large change's direction, and not its size. The other quantities are unchecked. Measured with Sc alone, in other stacks: −0.05 V for a whole film of its oxide, with fixed charge taken out (Adachi et al., ECS Transactions 11(4), 157, 2007).", "limits": "There is no silicon channel, gate metal or fixed charge, and the layer was put at the interface by hand. The potentials have no explicit long-range electrostatics. PET-MAD's energies favour large dipoles more than r²SCAN's do, so it probably exaggerates differences between layers. The slab's free faces can set its gap. The melt's height is fixed by an assumed volume for each oxide, which the added thickness mostly repeats.", "note": "This is one small glass. Its step scatters from glass to glass by 0.6 to 1.2 V, depending on the layer, so only the mean of many is a prediction. A state's shares are as the DFT code divides it among the atoms, and another division would give other shares.", "zero_of_the_shifts": "The blank only adds HfO₂ to HfO₂, which should shift nothing, yet its vacuum step lies 0.26 ± 0.05 V from that of the stack with no layer, for an unknown cause. So the zero of these shifts is unsure by about that much, and those from the blank were mostly more negative than the measured ones.", "threshold_shift_of_all_cells_V": {"mean": -0.385, "standard_error": 0.079, "cells": 128, "mean_from_the_stack_with_no_layer": -0.121}, "r2SCAN": {"vacuum_step_hafnia_less_silica_eV": -0.358, "slab_gap_eV": 3.971, "highest_filled_state_shares": {"O": 0.93, "Si": 0.0, "Hf": 0.02, "Mg": 0.02, "Sc": 0.02}, "lowest_empty_state_shares": {"O": 0.4, "Si": 0.0, "Hf": 0.6, "Mg": 0.0, "Sc": 0.0}, "threshold_shift_V": -1.038, "largest_force_left_eV_per_angstrom": 0.111, "dopants": {"Mg": {"effective_coordination_number": 3.71, "oxygen_bond_angstrom": 2.003, "share_of_its_oxygens_on_Si": 0.57, "share_of_its_oxygens_on_Hf": 0.52}, "Sc": {"effective_coordination_number": 5.02, "oxygen_bond_angstrom": 2.104, "share_of_its_oxygens_on_Si": 0.38, "share_of_its_oxygens_on_Hf": 0.77}}, "Si_O_Si_bridges": 41, "oxygens_on_one_Si": 14, "O_O_bonds": 0}, "structure_from_the_learned_potentials": {"cell_angstrom": [10.5, 10.5, 28.0], "elements": "O O Si O Si O O O O O Si Si O O O O O O O Si O O Si O O O O O Si O O O O Si O Si O Si O O Si O O O Si O O O Si O Si Si Si Si Si O O O O O O O O O Si Si Si Si O Si O Si O O O Hf O O O O O O O Hf Hf O O O O O Hf Hf O O O O O O Hf Hf O O Hf O Hf O O Hf Hf O Hf Hf O O Hf O Hf O O Hf O O O O O O Hf O Hf O O Hf O O O Hf O Hf Hf O O Hf Hf O O O O Mg O O Mg Mg O Mg Mg Mg Sc O O Sc O", "tags": "11101100100001111100010011001010101110101001101101000000001100000111111121221212111222211121221111211111122112211222122221212222112211121122211211111111111111111", "positions_angstrom": [[4.177, 3.879, 10.802], [10.408, 3.993, 9.445], [2.132, 0.611, 9.464], [2.556, 7.418, 8.665], [0.025, 2.764, 10.522], [7.501, 3.66, 12.278], [2.048, 0.667, 7.838], [3.734, 3.728, 5.905], [1.645, 9.58, 9.78], [0.396, 8.59, 7.621], [4.088, 7.032, 8.315], [5.14, 9.681, 6.786], [4.251, 5.845, 7.228], [2.884, 8.333, 13.794], [1.984, 2.36, 15.971], [10.18, 7.166, 15.072], [0.315, 7.25, 9.948], [10.184, 7.789, 12.411], [7.866, 5.01, 7.516], [4.957, 4.532, 6.589], [5.914, 10.472, 7.988], [8.251, 0.003, 9.219], [1.022, 4.642, 8.478], [4.654, 8.32, 7.525], [6.595, 1.753, 10.547], [6.299, 8.909, 10.069], [7.579, 8.41, 7.816], [7.849, 2.363, 8.255], [1.116, 4.284, 12.914], [9.134, 9.117, 5.744], [0.341, 3.176, 12.032], [1.551, 3.405, 7.567], [7.124, 4.334, 9.843], [1.189, 8.236, 8.969], [0.039, 9.69, 14.26], [10.38, 6.583, 11.384], [8.234, 8.652, 13.771], [7.139, 3.821, 8.335], [6.445, 10.002, 14.718], [9.204, 5.132, 5.373], [3.581, 5.36, 10.616], [6.347, 9.361, 5.71], [3.873, 10.435, 6.113], [2.269, 5.071, 9.558], [9.846, 8.207, 13.948], [7.524, 7.031, 5.629], [6.64, 6.095, 11.798], [1.036, 1.653, 10.016], [2.306, 0.413, 6.255], [3.518, 1.168, 10.077], [7.704, 5.474, 5.967], [7.001, 9.549, 8.811], [0.225, 5.644, 5.76], [2.143, 3.384, 6.025], [7.676, 8.526, 6.191], [5.615, 3.677, 7.806], [6.231, 4.824, 5.561], [2.024, 1.841, 5.521], [4.619, 6.395, 9.717], [9.086, 2.082, 10.595], [0.423, 7.21, 5.304], [0.58, 5.734, 7.354], [1.295, 9.807, 5.589], [1.266, 4.502, 5.196], [0.193, 8.676, 6.029], [6.686, 8.45, 14.336], [7.592, 4.983, 11.304], [7.975, 1.508, 9.635], [9.113, 5.585, 11.206], [6.902, 2.158, 12.201], [5.395, 2.01, 12.864], [3.88, 7.083, 13.533], [9.071, 6.821, 20.97], [8.936, 0.025, 16.938], [7.322, 9.573, 22.743], [5.574, 8.284, 22.363], [1.889, 10.404, 16.782], [2.076, 4.301, 20.78], [3.719, 0.287, 19.052], [3.826, 1.891, 22.802], [10.032, 1.755, 15.264], [1.847, 7.579, 17.68], [7.408, 5.598, 19.141], [9.078, 3.042, 22.368], [0.323, 0.457, 21.269], [5.58, 4.292, 20.783], [0.327, 1.891, 22.797], [5.42, 7.87, 13.368], [9.35, 7.597, 17.856], [0.328, 5.088, 19.046], [9.072, 8.285, 22.362], [8.983, 9.349, 18.64], [3.819, 9.575, 22.738], [7.323, 7.133, 22.79], [4.031, 3.109, 18.278], [2.66, 3.772, 13.111], [3.743, 5.54, 19.144], [3.712, 6.019, 14.751], [7.323, 5.702, 21.263], [7.547, 1.545, 17.472], [7.338, 1.973, 15.53], [8.887, 5.142, 16.809], [5.488, 9.728, 18.629], [3.896, 0.31, 15.392], [2.841, 4.01, 15.18], [3.821, 7.135, 22.789], [3.824, 4.33, 22.735], [5.502, 4.416, 18.661], [0.377, 1.212, 17.069], [0.319, 9.576, 22.734], [3.822, 5.704, 21.263], [7.469, 6.752, 17.27], [4.318, 8.442, 17.853], [7.328, 1.889, 22.804], [3.824, 0.457, 21.275], [0.325, 4.332, 22.731], [2.203, 10.095, 14.441], [5.577, 9.543, 20.785], [2.074, 6.823, 20.965], [5.578, 3.039, 22.37], [2.076, 1.571, 20.981], [7.096, 3.156, 18.544], [5.573, 6.817, 20.973], [1.594, 2.254, 18.368], [2.071, 9.547, 20.78], [9.076, 4.296, 20.78], [2.076, 3.043, 22.366], [5.577, 1.568, 20.988], [3.45, 1.42, 17.16], [0.218, 10.425, 18.956], [9.074, 1.571, 20.984], [7.325, 0.454, 21.276], [2.225, 5.017, 16.86], [7.415, 0.298, 19.156], [6.834, 7.474, 15.578], [2.072, 8.287, 22.359], [5.62, 5.745, 17.237], [8.983, 4.298, 18.652], [0.323, 5.706, 21.258], [7.328, 4.329, 22.738], [9.068, 9.546, 20.783], [2.161, 4.115, 18.677], [5.536, 1.314, 14.817], [0.324, 7.136, 22.785], [4.464, 2.882, 15.612], [0.666, 4.402, 14.458], [9.42, 2.602, 17.703], [5.694, 7.553, 11.214], [7.046, 8.403, 18.377], [7.87, 1.136, 12.928], [3.43, 2.184, 12.094], [9.663, 3.687, 15.516], [3.702, 6.38, 11.983], [2.141, 9.329, 18.568], [0.306, 6.742, 16.85], [4.863, 2.461, 9.651], [3.54, 6.742, 17.248], [2.521, 0.769, 13.034], [1.058, 5.647, 12.034], [8.738, 0.439, 14.556], [5.612, 0.804, 17.246]]}, "structure_after_r2SCAN": {"cell_angstrom": [10.5, 10.5, 28.0], "elements": "O O Si O Si O O O O O Si Si O O O O O O O Si O O Si O O O O O Si O O O O Si O Si O Si O O Si O O O Si O O O Si O Si Si Si Si Si O O O O O O O O O Si Si Si Si O Si O Si O O O Hf O O O O O O O Hf Hf O O O O O Hf Hf O O O O O O Hf Hf O O Hf O Hf O O Hf Hf O Hf Hf O O Hf O Hf O O Hf O O O O O O Hf O Hf O O Hf O O O Hf O Hf Hf O O Hf Hf O O O O Mg O O Mg Mg O Mg Mg Mg Sc O O Sc O", "tags": "11101100100001111100010011001010101110101001101101000000001100000111111121221212111222211121221111211111122112211222122221212222112211121122211211111111111111111", "positions_angstrom": [[4.104, 3.89, 10.766], [10.327, 3.994, 9.34], [2.019, 0.611, 9.456], [2.556, 7.418, 8.665], [-0.11, 2.749, 10.391], [7.311, 3.645, 12.268], [2.048, 0.667, 7.838], [3.734, 3.728, 5.905], [1.632, 9.564, 9.795], [0.396, 8.59, 7.621], [4.088, 7.032, 8.315], [5.14, 9.681, 6.786], [4.251, 5.845, 7.228], [2.48, 8.389, 13.513], [1.568, 2.288, 15.692], [9.781, 7.11, 14.792], [0.236, 7.245, 9.856], [9.845, 7.889, 12.187], [7.866, 5.01, 7.516], [4.957, 4.532, 6.589], [5.914, 10.472, 7.988], [8.221, 0.015, 9.252], [1.022, 4.642, 8.478], [4.654, 8.32, 7.525], [6.44, 1.778, 10.447], [6.275, 8.884, 10.041], [7.579, 8.41, 7.816], [7.849, 2.363, 8.255], [0.905, 4.359, 12.758], [9.134, 9.117, 5.744], [0.296, 3.196, 11.851], [1.551, 3.405, 7.567], [7.013, 4.353, 9.828], [1.189, 8.236, 8.969], [-0.382, 9.701, 14.095], [10.175, 6.635, 11.264], [7.841, 8.629, 13.546], [7.139, 3.821, 8.335], [6.1, 9.994, 14.56], [9.204, 5.132, 5.373], [3.51, 5.364, 10.584], [6.347, 9.361, 5.71], [3.873, 10.435, 6.113], [2.204, 5.079, 9.558], [9.456, 8.22, 13.732], [7.524, 7.031, 5.629], [6.498, 6.093, 11.834], [0.79, 1.561, 9.86], [2.306, 0.413, 6.255], [3.351, 1.261, 10.084], [7.704, 5.474, 5.967], [7.001, 9.549, 8.811], [0.225, 5.644, 5.76], [2.143, 3.384, 6.025], [7.676, 8.526, 6.191], [5.615, 3.677, 7.806], [6.231, 4.824, 5.561], [2.024, 1.841, 5.521], [4.594, 6.381, 9.715], [8.927, 2.168, 10.6], [0.423, 7.21, 5.304], [0.58, 5.734, 7.354], [1.295, 9.807, 5.589], [1.266, 4.502, 5.196], [0.193, 8.676, 6.029], [6.32, 8.451, 14.16], [7.435, 4.982, 11.297], [7.873, 1.512, 9.639], [8.951, 5.573, 11.117], [6.665, 2.152, 12.12], [5.146, 1.997, 12.73], [3.51, 7.151, 13.392], [8.505, 6.672, 20.685], [8.439, -0.081, 16.66], [6.755, 9.425, 22.458], [5.008, 8.136, 22.079], [1.355, 10.358, 16.511], [1.51, 4.152, 20.495], [3.17, 0.089, 18.76], [3.259, 1.742, 22.517], [9.518, 1.825, 15.116], [1.412, 7.564, 17.419], [6.862, 5.48, 18.867], [8.512, 2.894, 22.083], [-0.243, 0.308, 20.984], [5.013, 4.144, 20.498], [-0.239, 1.742, 22.512], [5.048, 7.93, 13.193], [8.859, 7.478, 17.555], [-0.22, 5.0, 18.76], [8.506, 8.137, 22.077], [8.459, 9.222, 18.353], [3.252, 9.426, 22.453], [6.756, 6.985, 22.505], [3.482, 3.023, 18.029], [2.451, 3.876, 12.989], [3.209, 5.459, 18.863], [3.297, 6.147, 14.649], [6.757, 5.553, 20.979], [7.056, 1.456, 17.264], [6.89, 1.926, 15.324], [8.34, 4.963, 16.516], [4.985, 9.604, 18.318], [3.444, 0.24, 15.188], [2.438, 3.944, 15.044], [3.254, 6.987, 22.505], [3.257, 4.182, 22.451], [4.955, 4.334, 18.377], [-0.136, 1.173, 16.847], [-0.247, 9.428, 22.449], [3.256, 5.556, 20.979], [6.958, 6.631, 17.037], [4.012, 8.389, 17.25], [6.761, 1.74, 22.52], [3.258, 0.308, 20.991], [-0.241, 4.183, 22.446], [1.776, 10.133, 14.201], [5.011, 9.395, 20.5], [1.508, 6.675, 20.681], [5.012, 2.891, 22.085], [1.51, 1.423, 20.697], [6.526, 3.076, 18.242], [5.007, 6.669, 20.688], [1.1, 2.187, 18.096], [1.505, 9.398, 20.495], [8.509, 4.148, 20.495], [1.51, 2.894, 22.081], [5.01, 1.419, 20.704], [2.946, 1.313, 16.958], [-0.31, 10.306, 18.703], [8.508, 1.423, 20.699], [6.759, 0.306, 20.992], [1.703, 4.995, 16.613], [6.876, 0.161, 18.872], [6.449, 7.418, 15.343], [1.506, 8.139, 22.074], [5.106, 5.642, 16.942], [8.447, 4.173, 18.38], [-0.244, 5.558, 20.973], [6.762, 4.181, 22.453], [8.501, 9.398, 20.498], [1.631, 4.065, 18.414], [5.085, 1.274, 14.678], [-0.242, 6.987, 22.501], [4.067, 2.853, 15.431], [0.308, 4.378, 14.244], [8.895, 2.362, 17.751], [5.597, 7.571, 11.195], [6.562, 8.256, 18.18], [7.628, 1.062, 12.72], [3.197, 2.249, 11.978], [9.119, 3.748, 15.05], [3.454, 6.375, 11.894], [1.5, 9.294, 18.329], [-0.107, 6.695, 16.592], [4.74, 2.495, 9.587], [3.084, 6.72, 16.879], [2.161, 0.846, 12.833], [0.846, 5.76, 11.971], [8.301, 0.384, 14.424], [5.106, 0.743, 17.01]]}, "run_times": ["melt and quench of 2 cells with the learned potential PET-MAD, 64 runs (161 atoms): 1,972 to 5,791 s each on 4 vCPUs (AMD EPYC, Intel Xeon).", "r²SCAN relaxation, 128 runs (161 atoms): 85 to 767 s each on 16 vCPUs (AMD EPYC, Intel Xeon).", "HSE06 single point, 4 runs (161 atoms): 411 to 1,130 s each on 16 vCPUs (AMD EPYC, Intel Xeon)."]}